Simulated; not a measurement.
{"formula": "Ni3C", "space_group": "Pnma", "property": "optical response and colour of a metal", "method": {"name": "r²SCAN", "program": "dft", "known_error": "In our tests on 21 metals, its reflectance near 633 nm missed the measured one by 4 percentage points in the median, but by 19 to 28 in copper, TiN and AuAl₂, and in an earlier test by 38 in VN."}, "notes": ["The spectrum is that of independent particles, without local fields or spin–orbit coupling. The free electrons' damping isn't calculated, but taken as 0.1 eV. The transitions between bands are smeared by 0.1 eV, and their lifetimes, which would smooth peaks and dips, are left out.", "A reflectance is a flat surface's at normal incidence, and the colour is that of its mirror reflection in daylight. They and ε are means over polarisations. The film is free-standing and has that mean ε, and the sunlight is AM1.5G. The sphere is far smaller than the wavelength, and a value for a range is a mean over photon energy.", "The lowest plasmon is taken as the first energy at which ε₁ rises through zero with an ε₂ under 2, or under 5 if that zero is sharp. The strongest peak of energy loss can lie far higher. Over 8 eV ε₁ often grazes zero, so the plasmon can be many eV wide, and another zero could have counted. Its energy hasn't been tested against measurement."], "caution": "The crystal's structure or ground state is in some doubt; see the notes after the results.", "structure": {"cell": {"a": 4.888, "b": 6.719, "c": 4.423}, "sites": [["Ni", "4c", 0.0424, 0.25, 0.1644], ["Ni", "8d", 0.1737, 0.0727, 0.6782], ["C", "4c", 0.382, 0.25, 0.9453]], "relaxed_in": "r²SCAN", "starting_structure": "a calculated one from the Alexandria database"}, "values": {"unscreened_plasma_energy_of_free_electrons_eV": 3.19, "least_unscreened_plasma_energy_over_polarisations_eV": 2.66, "polarisation_of_plasmon_and_onset": "along b", "lowest_plasmon_eV": 16.73, "interband_onset_eV": null, "reflectance_percent": {"450 nm": 49, "550 nm": 54, "633 nm": 60, "650 nm": 61}, "permittivity_at_633_nm": {"ε1": -7.2, "ε2": 18}, "interband_ε2": {"0.5 eV": 92, "0.75 eV": 68, "1 eV": 47, "1.25 eV": 36, "1.5 eV": 31, "2 eV": 17, "3 eV": 13, "5 eV": 6.6}, "plasmonic_quality_−ε1/ε2_at_633_nm": 0.41, "colour_CIELAB": {"L*": 79, "a*": 2, "b*": 5, "C*": 6}, "sunlight_absorbed_by_an_opaque_piece_percent": 38, "daylight_through_a_10_nm_film_percent": 28, "width_of_hyperbolic_range_eV": 0.0, "absorption_of_a_small_sphere_in_water_um2_per_um3": {"400 to 700 nm": 18, "700 to 1350 nm": 4.4}, "mean_interband_ε2_from_800_to_2500_nm": 52}, "ground_state": {"method": "r²SCAN", "program": "dft", "energy_above_hull_meV_per_atom": 111, "magnetic_order": "none"}, "notes_on_the_results": {"notes": ["The free electrons' plasma energy is 3.19 eV (2.7 along a, 3.6 along b and 3.3 along c). The plasmon is given for light polarised along b, where the crystal conducts best. That polarisation's ε₁ first rises through zero at 2.23 eV, but with an ε₂ of 12 that is too damped to count as a plasmon. The lowest zero that is sharp, or has little loss, is the plasmon at 16.73 eV.", "For light polarised along b, the ε₂ of the transitions between bands is already over 1 at 0.3 eV, the lowest energy that is looked at, so no onset is given. A clear window, in which it stays under 1 just above the plasmon, is looked for only where the plasmon lies under 5 eV.", "At 633 nm, by axis, ε is −11 + 23i along a, −5.0 + 13i along b and −5.6 + 17i along c. Depending on the polarisation, it reflects 66% along a, 56% along b and 58% along c, a contrast of 10 points.", "The absorption of a small sphere of it in water has no strong, clear peak between 0.5 and 5 eV, but rises to 70 μm² per μm³ by 5 eV. The sphere's plasmon needs ε₁ near −3.5 and a small ε₂.", "From 2.24 eV to 3.94 eV, ε₁ is negative for one polarisation and positive for another, and that is the widest of several such stretches. But to count as hyperbolic it has to be larger in size than ε₂ in both, and no such range is 0.05 eV wide. Within that stretch it comes nearest at 2.76 eV, where ε is −3.1 + 13i along a, 2.0 + 13i along b and −2.4 + 13i along c.", "The remaining notes are on the crystal's structure and ground state.", "Another structure of this formula, one from the Materials Project in space group R-3c, lies 35 meV per atom below the crystal."]}, "run_times": {"this_property": ["r²SCAN single point with independent-particle optics (16 atoms, 420 k-points, 210-point k-mesh for the optics, 229 bands, k·p interpolation between the k-points): 3.6 min on 4 vCPUs (Intel Xeon)."]}}